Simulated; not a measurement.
{"formula": "Ba3FeS5", "space_group": "Pnma", "property": "phonon spectrum", "method": {"name": "harmonic phonons by finite displacements in r²SCAN+rVV10", "program": "Our DFT code for the forces and phonopy 4.13 for the interpolation, with our own scripts for the force constants and sums", "known_error": "In our tests of r²SCAN, 11 of 136 crystals with a measured structure had an imaginary mode, and in 7 crystals whose lowest mode was at 20i to 73i cm⁻¹, VASP's lay within 9 cm⁻¹ of it."}, "notes": ["The force constants are from frozen waves at 8 distinct wavevectors, on a superlattice that is at least 16 Å across.", "The electrons are smeared by 0.15 eV, which weakens any anomaly that comes from the Fermi surface.", "The zone's boundary is listed only where a wave doubles the cell.", "r²SCAN can invent an imaginary mode in a magnetic metal: in our test it gave a stable ferromagnet (hcp Co) a large one, in two programs.", "The k-points can move a metal's low modes far: in our tests a denser mesh raised one by half in one metal, and made a large imaginary one real in another.", "A negative frequency is an imaginary one.", "Wavevectors q are in the reciprocal axes of the conventional cell.", "The remaining notes are on the crystal's structure and ground state.", "Without a U, r²SCAN+rVV10 can turn an insulating sulfide or selenide with moments into a metal, as r²SCAN did GaV₄S₈ in our tests, though most such metals had no gap in HSE06 either.", "r²SCAN+rVV10 can give a metal moments that are too large, or that the real one lacks, and can choose the wrong order."], "caution": "Some of these results are doubtful; see the notes after them.", "values": {"has_imaginary_modes": null, "highest_frequency_cm-1": 416, "optical_frequencies_at_gamma_cm-1": [41, 42, 44, 47, 54, 54, 55, 60, 63, 64, 65, 65, 69, 70, 71, 71, 72, 75, 75, 77, 77, 78, 78, 78, 80, 81, 81, 87, 88, 89, 90, 92, 94, 104, 111, 112, 115, 117, 120, 123, 124, 126, 128, 128, 129, 131, 134, 135, 136, 136, 137, 138, 139, 139, 139, 140, 140, 140, 141, 147, 148, 152, 154, 155, 156, 157, 158, 159, 160, 163, 166, 167, 170, 171, 171, 172, 176, 177, 178, 181, 182, 183, 187, 195, 196, 196, 199, 200, 204, 296, 296, 327, 346, 382, 383, 383, 385, 388, 390, 392, 399, 402, 403, 412, 412], "frequencies_at_zone_boundary_cm-1": {"q = (0, 0, 1/2)": [10, 10, 41, 41, 50, 50, 60, 60, 60, 60, 61, 61, 67, 67, 67, 67, 71, 71, 74, 74, 74, 74, 74, 74, 78, 78, 78, 78, 86, 86, 88, 88, 91, 91, 94, 94, 111, 111, 113, 113, 113, 113, 120, 120, 120, 120, 127, 127, 130, 130, 131, 131, 134, 134, 137, 137, 140, 140, 141, 141, 148, 148, 148, 148, 152, 152, 156, 156, 157, 157, 162, 162, 167, 167, 169, 169, 174, 174, 177, 177, 178, 178, 182, 182, 188, 188, 190, 190, 194, 194, 197, 197, 313, 313, 323, 323, 380, 380, 384, 384, 386, 386, 401, 401, 402, 402, 414, 414], "q = (0, 1/2, 1/2)": [19, 19, 48, 48, 49, 49, 55, 55, 55, 55, 62, 62, 64, 64, 65, 65, 73, 73, 75, 75, 76, 76, 80, 80, 82, 82, 83, 83, 85, 85, 93, 93, 94, 94, 96, 96, 109, 109, 112, 112, 117, 117, 122, 122, 124, 124, 126, 126, 129, 129, 130, 130, 135, 135, 135, 135, 139, 139, 139, 139, 148, 148, 148, 148, 150, 150, 153, 153, 160, 160, 163, 163, 168, 168, 171, 171, 171, 171, 177, 177, 179, 179, 184, 184, 187, 187, 187, 187, 192, 192, 198, 198, 311, 311, 321, 321, 382, 382, 384, 384, 386, 386, 387, 387, 416, 416, 416, 416], "q = (1/2, 0, 0)": [21, 21, 30, 30, 49, 49, 50, 50, 52, 52, 60, 60, 63, 63, 71, 71, 71, 71, 72, 72, 73, 73, 77, 77, 77, 77, 79, 79, 79, 79, 89, 89, 91, 91, 93, 93, 110, 110, 114, 114, 114, 114, 122, 122, 125, 125, 129, 129, 132, 132, 136, 136, 137, 137, 137, 137, 137, 137, 140, 140, 144, 144, 145, 145, 154, 154, 156, 156, 157, 157, 161, 161, 165, 165, 170, 170, 174, 174, 178, 178, 180, 180, 182, 182, 185, 185, 186, 186, 196, 196, 204, 204, 296, 296, 339, 339, 380, 380, 384, 384, 390, 390, 393, 393, 402, 402, 412, 412], "q = (0, 1/2, 0)": [35, 35, 38, 38, 47, 47, 48, 48, 55, 55, 59, 59, 64, 64, 68, 68, 68, 68, 70, 70, 74, 74, 78, 78, 80, 80, 82, 82, 86, 86, 87, 87, 93, 93, 96, 96, 111, 111, 115, 115, 117, 117, 125, 125, 126, 126, 127, 127, 132, 132, 135, 135, 135, 135, 135, 135, 141, 141, 142, 142, 143, 143, 146, 146, 150, 150, 151, 151, 154, 154, 160, 160, 164, 164, 171, 171, 172, 172, 173, 173, 181, 181, 183, 183, 186, 186, 192, 192, 197, 197, 203, 203, 311, 311, 318, 318, 381, 381, 386, 386, 386, 386, 388, 388, 414, 414, 416, 416], "q = (1/2, 1/2, 0)": [36, 36, 36, 36, 43, 43, 43, 43, 61, 61, 61, 61, 67, 67, 67, 67, 73, 73, 73, 73, 77, 77, 77, 77, 79, 79, 79, 79, 87, 87, 87, 87, 94, 94, 94, 94, 109, 109, 109, 109, 121, 121, 121, 121, 128, 128, 128, 128, 132, 132, 132, 132, 136, 136, 136, 136, 142, 142, 142, 142, 146, 146, 146, 146, 150, 150, 150, 150, 158, 158, 158, 158, 169, 169, 169, 169, 174, 174, 174, 174, 180, 180, 180, 180, 189, 189, 189, 189, 199, 199, 199, 199, 316, 316, 316, 316, 382, 382, 382, 382, 387, 387, 387, 387, 415, 415, 415, 415], "q = (1/2, 0, 1/2)": [40, 40, 41, 41, 45, 45, 55, 55, 61, 61, 62, 62, 62, 62, 63, 63, 73, 73, 74, 74, 75, 75, 76, 76, 79, 79, 83, 83, 87, 87, 88, 88, 91, 91, 91, 91, 109, 109, 112, 112, 115, 115, 120, 120, 123, 123, 125, 125, 125, 125, 133, 133, 134, 134, 138, 138, 141, 141, 142, 142, 146, 146, 146, 146, 153, 153, 156, 156, 162, 162, 163, 163, 166, 166, 168, 168, 171, 171, 174, 174, 178, 178, 183, 183, 187, 187, 190, 190, 192, 192, 197, 197, 319, 319, 320, 320, 380, 380, 383, 383, 385, 385, 401, 401, 401, 401, 414, 414], "q = (1/2, 1/2, 1/2)": [42, 42, 42, 42, 52, 52, 52, 52, 58, 58, 58, 58, 62, 62, 62, 62, 74, 74, 74, 74, 78, 78, 78, 78, 84, 84, 84, 84, 89, 89, 89, 89, 93, 93, 93, 93, 111, 111, 111, 111, 118, 118, 118, 118, 125, 125, 125, 125, 133, 133, 133, 133, 135, 135, 135, 135, 138, 138, 138, 138, 148, 148, 148, 148, 152, 152, 152, 152, 164, 164, 164, 164, 166, 166, 166, 166, 174, 174, 174, 174, 181, 181, 181, 181, 185, 185, 185, 185, 194, 194, 194, 194, 317, 317, 317, 317, 384, 384, 384, 384, 385, 385, 385, 385, 416, 416, 416, 416]}, "dispersion_cm-1": {"(ζ, 0, 0)": {"ζ = 0": [0, 0, 0, 41, 42, 44, 47, 54, 54, 55, 60, 63, 64, 65, 65, 69, 70, "…", 399, 402, 403, 412, 412], "ζ = 1/8*": [-3, 8, 13, 39, 42, 44, 49, 53, 54, 56, 59, 61, 65, 66, 68, "…", 399, 402, 403, 412, 412], "ζ = 1/4*": [5, 16, 27, 34, 41, 44, 52, 53, 53, 55, 59, 59, 66, 66, 69, "…", 397, 402, 403, 412, 412], "ζ = 1/2": [21, 21, 30, 30, 49, 49, 50, 50, 52, 52, 60, 60, 63, 63, 71, 71, 71, 71, 71, 71, 73, 73, 77, 77, 77, 77, 79, 79, 79, 79, "…", 384, 384, 390, 390, 393, 393, 402, 402, 412, 412]}, "(0, ζ, 0)": {"ζ = 0": [0, 0, 0, 41, 42, 44, 47, 54, 54, 55, 60, 63, 64, 65, 65, 69, 70, "…", 399, 402, 403, 412, 412], "ζ = 1/4*": [17, 19, 38, 42, 43, 47, 52, 53, 54, 55, 57, 58, 59, 65, 67, "…", 392, 408, 411, 414, 414], "ζ = 1/2": [35, 35, 38, 38, 47, 47, 48, 48, 55, 55, 59, 59, 64, 64, 68, 68, 68, 68, 70, 70, 74, 74, 78, 78, 80, 80, 82, 82, 86, 86, "…", 386, 386, 386, 386, 388, 388, 414, 414, 415, 415]}, "(0, 0, ζ)": {"ζ = 0": [0, 0, 0, 41, 42, 44, 47, 54, 54, 55, 60, 63, 64, 65, 65, 69, 70, "…", 399, 402, 403, 412, 412], "ζ = 1/4*": [-9, 20, 26, 39, 45, 52, 54, 54, 58, 59, 61, 61, 62, 66, 67, "…", 398, 401, 401, 402, 413, 413], "ζ = 7/24*": [-9, 24, 24, 44, 46, 53, 53, 55, 58, 60, 61, 61, 62, 66, 66, "…", 398, 401, 401, 402, 413, 413], "ζ = 1/2": [10, 10, 41, 41, 50, 50, 60, 60, 60, 60, 61, 61, 67, 67, 67, 67, 71, 71, 73, 73, 74, 74, 74, 74, 78, 78, 78, 78, 86, 86, 88, 88, 91, 91, "…", 384, 384, 386, 386, 401, 401, 402, 402, 414, 414]}}, "density_of_states": {"bin_width_cm-1": 25, "percent_of_modes": [1, 4, 14, 14, 8, 18, 14, 11, 1, 0, 0, 0, 3, 1, 0, 7, 4], "percent_imaginary": "<0.1"}, "mean_frequency_cm-1": null, "zero_point_energy_meV_per_atom": null, "vibrational_entropy_J_per_K_mol_atoms": null, "isochoric_heat_capacity_J_per_K_mol_atoms": null}, "structure": {"cell": {"a": 11.798, "b": 9.639, "c": 8.462}, "sites": [["Ba", "4c", 0.0205, 0.25, 0.0981], ["Ba", "8d", 0.1797, 0.0177, 0.5838], ["Fe", "4c", 0.4056, 0.25, 0.8082], ["S", "4c", 0.2229, 0.25, 0.8599], ["S", "4c", 0.2597, 0.25, 0.3216], ["S", "4c", 0.5019, 0.25, 0.0272], ["S", "8d", 0.0538, 0.5543, 0.1907]], "relaxed_in": "r²SCAN+rVV10", "starting_structure": "a calculated one from the Materials Project"}, "ground_state": {"method": "r²SCAN+rVV10", "program": "our DFT code", "energy_above_hull_meV_per_atom": 16, "magnetic_order": "ferromagnetic"}, "notes_on_the_results": {"notes": ["The k-mesh stands for a supercell 39 Å across, and not the 48 or more that we aim at in a metal, to keep within our limits on one calculation's memory and time. The softest waves were calculated again with more k-points. One more wave was calculated, where the interpolation was imaginary.", "It isn't settled whether any mode is imaginary. The lowest calculated mode is 10i cm⁻¹ at q = (0, 0, 1/3). That mode's stiffness is within the calculation's noise of zero. It has 60% of its kinetic energy on Ba and 31% on S, and moves the atoms mostly along a. S moves furthest.", "The sums over the modes don't count as values, since they need every mode to be real, which is in doubt. With every imaginary mode taken as a real one of the same size, the sums over the zone give a mean frequency of 157 cm⁻¹, a zero-point energy of 29.2 meV per atom, and at 298 K an entropy of 37.4 and a heat capacity of 23.4 J/(K·mol of atoms). The lowest gap in the spectrum runs from 204 to 296 cm⁻¹.", "The forces are those of its calculated ferromagnetic order at 0 K.", "The dispersion's lines are in the reciprocal axes of the conventional cell, and run from Γ up to the wave that doubles the primitive cell. A point with * is interpolated, which is least sure for the lowest branches, and can make a real mode imaginary. Here the interpolation may well make the lowest modes too soft. Only the lowest and the highest modes are listed, and … stands for the rest.", "The remaining notes are on the crystal's structure and ground state.", "Learned potentials relaxed some other structures of this formula and put them higher, and DFT didn't calculate them, so one may still be lower.", "The ground state's Fermi level lies about 0.5 eV below a gap of about 0.6 eV, with 4 holes between them for every 36 atoms."]}, "run_times": {"this_property": ["Our DFT code, r²SCAN+rVV10 single point, 138 runs (spin-polarised): from 77 s (36 atoms, 64 k-points) to 15 min (72 atoms, 32 k-points) on 16 vCPUs (AMD EPYC), summing to 15 h.", "Our DFT code, r²SCAN+rVV10 single point, 46 runs (72 atoms, 64 k-points, spin-polarised): 5.6 to 12 min each on 32 vCPUs (AMD EPYC), summing to 6.2 h.", "phonopy, phonon spectrum and thermal properties from given force constants (36 atoms): 3 s on 4 vCPUs (AMD EPYC).", "Our DFT code, r²SCAN+rVV10 single point (36 atoms, 120 k-points, spin-polarised): 69 s on 16 vCPUs (Intel Xeon).", "Our DFT code, r²SCAN+rVV10 single point, 32 runs (108 atoms, 40 k-points, spin-polarised): 6.1 to 27 min each on 32 vCPUs, summing to 7.5 h.", "phonopy, phonon density of states from given force constants (36 atoms): 2 s on 4 vCPUs (AMD EPYC).", "phonopy, phonon dispersion from given force constants (36 atoms): 2 s on 4 vCPUs (AMD EPYC).", "Together these used 678 vCPU-hours."]}}